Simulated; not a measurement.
{"formula": "KLaS2", "space_group": "R-3m", "property": "point defect", "of": {"defect": "P on S's site"}, "method": {"name": "HSE06 supercell at one k-point, with the atoms held where r²SCAN+rVV10 left them after a search in PBEsol, and corrected for its size", "program": "VASP 6.6.1, with our DFT code for the band gap and the permittivities, and pydefect 0.10.1 for the correction", "known_error": "Only two deep acceptors' levels were checked, which were 0.06 and 0.13 eV deeper than measured; it binds localised holes less deeply than our study in r²SCAN, by up to 2 eV in the widest gaps."}, "notes": ["Charges from +3 to −1 were calculated, in a supercell of 48 atoms whose images lie 11.5 Å apart. There, at one mean-value k-point, away from Γ, VASP relaxed 23 defect structures with PBEsol, and then, with r²SCAN+rVV10, the best at each charge that the defect held. A relaxation stops, often at its first step in the second functional, once it is predicted to gain under 4 meV more in the first or 8 meV in the second, and that gain is counted. One that runs out of steps may have up to 50 meV left. The size correction (after Kumagai and Oba) uses a static permittivity of 7.2 to 13.9 by axis.", "Only the nearest neighbours are listed, so longer bonds may be left out.", "The remaining notes are on the crystal's structure and ground state.", "The gap in r²SCAN+rVV10 is typically 20 to 30% too narrow, by our tests."], "caution": "Some of these results are doubtful; see the notes after them.", "values": {"host_band_gap_eV": 3.49, "stable_charges": null, "transition_levels": [{"charges": "+3/0", "above_valence_band_eV": null, "below_conduction_band_eV": null}, {"charges": "0/-1", "above_valence_band_eV": 1.59, "below_conduction_band_eV": 1.9}]}, "structure": {"cell": {"a": 4.273, "c": 21.747}, "sites": [["K", "3a", 0, 0, 0], ["La", "3b", 0, 0, 0.5], ["S", "6c", 0, 0, 0.2374]], "relaxed_in": "r²SCAN+rVV10", "starting_structure": "a measured one from the Crystallography Open Database"}, "ground_state": {"method": "r²SCAN+rVV10", "program": "our DFT code", "energy_above_hull_meV_per_atom": 0, "magnetic_order": "none"}, "notes_on_the_results": {"notes": ["VASP then ran HSE06 on five of the defect's structures and on the perfect cell, with the atoms held. Those are the states that were stable in r²SCAN or might become so, and the hybrid hasn't tested any other charge. The valence-band top is the perfect cell's highest level, moved by r²SCAN's step from its k-point to the true top, and the gap of 3.5 eV is HSE06's by our DFT code.", "As the Fermi level rises through the gap, the defect's charge seems to go from +3 to 0, then −1. (+3/0) isn't settled: at a charge of +1, a further electron may well be held like the one before it, but this method can't show by how much. The charge of 0 may not be stable at all, since the state at a charge of +1 may lie lower. (0/−1) lies 1.59 eV above the valence-band top and 1.90 eV below the conduction-band bottom.", "Counting from the valence-band top, the study from r²SCAN+rVV10's energies, in the same gap, has (+3/0) unsettled at 0.87 eV; (0/−1) at 1.75 eV. That study's energy at a charge of 0 isn't plain r²SCAN's, whose self-interaction tends to spread a carrier. The trapped hole's energy is taken from its orbital, as calculated in the same structure without that carrier.", "At a charge of −1, it has 3 La at 2.84 Å and 3 K at 3.23 Å, where S had 3 La at 2.91 Å and 3 K at 3.23 Å. At a charge of 0, with one unpaired electron and 67% of the atoms' spin on one P, it has 3 La at 2.93 to 2.98 Å and 3 K at 3.27 Å, where S had 3 La at 2.91 Å and 3 K at 3.23 Å. At a charge of +3, it has 2 S at 2.16 Å and 3 La at 2.74 to 3.04 Å, where S had 3 La at 2.91 Å and 3 K at 3.23 Å (of which 3 K are now 4.40 to 4.91 Å away), and lies 1.7 Å off the site, and one La atom has moved 0.8 Å away from the defect's site.", "With self-interaction taken out, the study in r²SCAN traps a hole 1.75 eV from the valence-band top, at a charge of 0. Methods can differ by half an eV or more on such a carrier, even on one structure.", "Much of the conduction-band bottom lies on La, whose 4f levels r²SCAN+rVV10 misplaces, so the defect's levels are less sure than usual.", "These further numbers aren't settled. By HSE06's own states, at +3, +2, 0 and −1, (+3/0) lies 1.14 eV above the valence-band top.", "HSE06 often makes so wide a gap too narrow, by a few tenths of an eV or, in the widest, by over 2 eV, so levels may lie further from one edge or both than is given, and one just inside the true gap may be missed."]}, "run_times": {"this_property": ["Our DFT code, r²SCAN single point, 2 runs (4 atoms): 4 s (108 k-points) and 5 s (392 k-points) on 4 vCPUs (AMD EPYC).", "Our DFT code, r²SCAN single point with band energies, 2 runs (4 atoms, 108 k-points): 5 s (bands at 68 k-points) and 6 s (bands at 8 k-points) on 4 vCPUs (AMD EPYC).", "Our DFT code, HSE06 single point with band energies (4 atoms, 108 k-points, bands at 1 k-point): 20 s on 16 vCPUs (Intel Xeon).", "Our DFT code, r²SCAN single point with band energies (4 atoms, 196 k-points, bands at 4 k-points): 5 s on 4 vCPUs (Intel Xeon).", "Our DFT code, r²SCAN DFPT Γ-point phonons, permittivity and Born charges with their ground state (4 atoms, 108 k-points, further k-points of its own for the field's response): 33 s on 4 vCPUs (Intel Xeon).", "pydefect, finite-size charge corrections, 33 runs: 2 to 4 s each on 4 vCPUs, summing to 87 s.", "Its runs, timed or not, include those on the perfect crystal, and the semilocal search for the defect's structures."]}}